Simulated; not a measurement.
{"formula": "K2TlNpSe4", "space_group": "P2/m", "property": "relaxed structure and formation energy", "method": {"name": "r²SCAN+rVV10", "program": "dft", "known_error": "On compounds of Pa to Cm in our tests, with or without rVV10, it missed over 50 measured formation enthalpies by 0.07 to 0.08 eV per atom and 147 volumes by 2.2% on average."}, "notes": ["A learned potential took the relaxation's first steps, and DFT finished it. No distortion of lower symmetry was looked for, except any that an order of spins or orbitals brings, so the crystal may be unstable against one.", "The values with spin–orbit coupling rest on a further run, with no atom moved and the spins started along c. All the others leave it out. With Pa to Cm we haven't tested the coupling's effect on the formation energy against measurement, and it can differ much between functionals and between programs.", "The hull is built from a list of measured and predicted phases of these elements, in the same method. Most of those were relaxed by a learned potential and then loosely by DFT, which in a few left the potential's cell as it was.", "In our tests the cohesive energies of Th to Cm missed by up to 1 eV per atom.", "Without spin–orbit coupling, which lowers free atoms of Tl, Pb, Bi and Po, the cohesive energy is too high.", "The states at the Fermi level are averaged over about 0.1 eV.", "A label such as K1 counts that element's sites, in the structure's order.", "The formation energy is relative to bcc K, hcp Tl, α-Np and trigonal Se.", "Our list of phases has no other structure of this formula, so none was compared.", "A partly filled 5f shell has several states in r²SCAN, and a calculation can end in one that is up to 0.1 eV per atom above the lowest, with another gap and another ranking of the magnetic orders.", "The moments on neptunium are the spins alone, without the orbital moment, which opposes the spin and is usually as large or larger. The real moments on neptunium, and their order, may be quite different, or they may vanish.", "Neptunium has no stable isotope, so this crystal is radioactive.", "r²SCAN+rVV10 can give a metal moments that are too large, or that the real one lacks, and can choose the wrong order."], "caution": "Some of these results are doubtful; see the notes after them.", "values": {"formation_energy_eV_per_atom": -1.266, "energy_above_hull_meV_per_atom": 58, "cohesive_energy_eV_per_atom": 3.76, "band_gap_eV": 0.0, "states_at_fermi_level_per_eV_per_atom": 0.23, "unenhanced_sommerfeld_coefficient_mJ_per_K2_per_mol_of_atoms": 0.53, "density_g_per_cm3": 5.84, "volume_Å3_per_atom": 29.72, "magnetic_order": "antiferromagnetic", "kind_of_order_is_decided_in_this_method": true, "net_moment_μB_per_formula_unit": 0.0, "formation_energy_with_spin_orbit_eV_per_atom": -1.243, "band_gap_with_spin_orbit_eV": 0.0, "states_at_fermi_level_with_spin_orbit_per_eV_per_atom": 0.3, "dimensions_of_bonding": 3, "is_polar": false, "nearest_neighbours_Å": {"Np–Se": 2.89, "Tl–Se": 2.92, "K–Se": 3.24}, "neighbours": {"K1": "6 Se (4 at 3.30 and 2 at 3.38 Å) [KSe₆ octahedron, angles 79 to 101°]", "K2": "6 Se (2 at 3.24 and 4 at 3.28 Å) [KSe₆ octahedron, angles 79 to 101°]", "Tl": "6 Se (4 at 2.92 and 2 at 3.04 Å) [TlSe₆ octahedron, angles 84 to 96°]", "Np": "6 Se (4 at 2.89 and 2 at 2.90 Å) [NpSe₆ octahedron, angles 87 to 93°]", "Se1": "1 Np at 2.90 Å, 2 Tl at 2.92 Å and 3 K (2 at 3.28 and 1 at 3.38 Å)", "Se2": "2 Np at 2.89 Å, 1 Tl at 3.04 Å and 3 K (1 at 3.24 and 2 at 3.30 Å)"}, "lowest_mixture_of_other_formulas": [{"formula": "K2NpSe3", "space_group": "C2/m", "share_of_atoms": 0.571, "formation_energy_eV_per_atom": -1.635, "structure_is_from": "Alexandria"}, {"formula": "KTlSe2", "space_group": "I4/mcm", "share_of_atoms": 0.214, "formation_energy_eV_per_atom": -0.808, "structure_is_from": "the Materials Project"}, {"formula": "Tl4NpSe4", "space_group": "C2/m", "share_of_atoms": 0.161, "formation_energy_eV_per_atom": -0.881, "structure_is_from": "Alexandria"}, {"formula": "KNp2Se6", "space_group": "Immm", "share_of_atoms": 0.054, "formation_energy_eV_per_atom": -1.396, "structure_is_from": "the Materials Project"}], "energy_above_that_mixture_meV_per_atom": 58}, "structure": {"cell": {"a": 7.897, "b": 4.192, "c": 7.557, "beta": 108.16}, "sites": [["K", "1a", 0, 0, 0], ["K", "1f", 0, 0.5, 0.5], ["Tl", "1e", 0.5, 0.5, 0], ["Np", "1g", 0.5, 0, 0.5], ["Se", "2m", 0.295, 0, 0.758], ["Se", "2n", 0.288, 0.5, 0.2736]], "relaxed_in": "r²SCAN+rVV10", "before_relaxation": {"source": "a calculated one from the Alexandria database", "space_group": "P2/m", "cell": {"a": 7.876, "b": 4.316, "c": 7.943, "beta": 108.35}, "sites": [["K", "1a", 0, 0, 0], ["K", "1f", 0, 0.5, 0.5], ["Tl", "1e", 0.5, 0.5, 0], ["Np", "1g", 0.5, 0, 0.5], ["Se", "2m", 0.2951, 0, 0.7136], ["Se", "2n", 0.2979, 0.5, 0.2945]]}}, "notes_on_the_results": {"notes": ["Through its 6 Se, Tl shares edges with 2 Tl and 4 Np. Through its 6 Se, Np shares edges with 4 Tl and 2 Np. That count leaves out K.", "It has no gap, as the valence and conduction bands overlap, by at least 0.61 eV. r²SCAN puts the filled 5f levels of neptunium too high and the empty ones too low, which can close a gap.", "With spin–orbit coupling it has no gap, as the valence and conduction bands overlap by at least 0.44 eV. Without it there is none, as they overlap by at least 0.61 eV. The two overlaps come from different k-points, so a change in them needn't all be the coupling's."]}, "run_times": {"relaxation_and_ground_state": ["The learned potential PET-OMat, first guess at the structure, which DFT may not use (8 atoms): 5 s on 4 vCPUs (AMD EPYC).", "r²SCAN+rVV10 single point (8 atoms, 36 k-points, spin-polarised): 65 s on 4 vCPUs (Intel Xeon).", "r²SCAN+rVV10 single point, 17 runs (spin-polarised): from 22 s (8 atoms, 210 k-points, light settings) to 3.1 min (16 atoms, 210 k-points) on 16 vCPUs (Intel Xeon), summing to 18 min.", "r²SCAN+rVV10 relaxation, 2 runs (spin-polarised): 2.4 min (16 atoms, 80 k-points, 5 steps) and 7.9 min (8 atoms, 144 k-points, 15 steps) on 16 vCPUs (Intel Xeon).", "r²SCAN+rVV10 single point with band energies, 3 runs (16 atoms, 210 k-points, spin-polarised): from 2.6 min (bands at 52 k-points) to 6.8 min (bands at 153 k-points) on 16 vCPUs, summing to 13 min.", "r²SCAN+rVV10 single point with density of states (16 atoms, 40 k-points, 320-point k-mesh for the density of states, spin-polarised): 86 s on 16 vCPUs (Intel Xeon).", "r²SCAN+rVV10+SOC single point with density of states (16 atoms, 40 k-points, 320-point k-mesh for the density of states): 14 min on 16 vCPUs (Intel Xeon).", "r²SCAN+rVV10+SOC single point with band energies (16 atoms, 40 k-points, bands at 18 k-points): 9.7 min on 16 vCPUs (Intel Xeon).", "Together these used 18 vCPU-hours."]}}